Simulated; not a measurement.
{"molecule": "PtI3", "what": "How platinum triiodide ionises, takes up an electron and breaks into ions, in the gas", "formula": "I3Pt", "about": "Each species is calculated as one molecule in vacuum, in its lowest form found. Molecules are chosen to fill series, and some have never been made.", "series": ["The ions of MI3, in the gas", "The ions of PtX3, in the gas", "The ions of PtIₙ, in the gas", "Ions by the loss of I from MI3, in the gas", "Ions by the loss of X from PtX3, in the gas", "Ions by the loss of I from PtIₙ, in the gas"], "method": {"program": "PySCF 2.15.1, with density fitting. Our own code converges most of its orbitals, by direct minimisation, moves the atoms, and does some of its sums in a faster order.", "structures": "Relaxed in ωB97X-D3(BJ) and def2-TZVP (def2-SVP on C and H past 12 atoms), with core potentials beyond Kr, and with diffuse s and p functions for an anion. Differences of its forces gave the harmonic vibrations. Hirshfeld's charges and spins rest on spherical, spin-restricted Hartree–Fock atoms in their ground configurations, with fractional fillings.", "search": "A neutral's shapes, conformers and spins were searched with the learned potential OrbMol-v2, and then with DFT. Each ion was relaxed in its likely spins, first in def2-SVP, from the neutral's structure, from forms that the potential proposed and, with up to 8 atoms, from stretched and bent ones. It's the lowest form that any start reached, even if its bonds changed. Other isomers weren't searched for, and may lie lower.", "energies": "Differences of single points on those structures, with all electrons and scalar relativity (X2C), in x2c-TZVPPall with diffuse s, p and d functions (on H, x2c-TZVPall with a diffuse s). Each electronic state is the lowest found in ωB97X-D3(BJ), and the other methods start from it. Open shells are unrestricted, and so is a singlet where that was found to lower it. The main method is ωB97M-V, whose VV10 term is added after convergence, and B2GP-PLYP is a double hybrid. Each species has the spin that is lowest in ωB97M-V, unless all three other functionals put another lower. PBE0, and r²SCAN more so, tend to spread a hole or an extra electron too widely, which makes such ions too stable. An anion counts only if it holds its electron, in ωB97M-V and at its own structure, since the energy of one that doesn't depends on the basis.", "CCSD(T)": "On BHandHLYP's determinant of the same state, in x2c-QZVPPall with diffuse s to f functions (on H, x2c-TZVPPall with diffuse s and p). The empty orbitals are cut to the natural ones with fillings over about 10⁻⁴, and MP2 adds the rest. The valence is correlated, with the outer core of groups 1 to 12 and the filled d shell of groups 13 and 14. It isn't extrapolated to a complete basis.", "shared_terms": "Every method's value includes the same spin–orbit shift, from two-component X2C with Boettger's screening, in a split-valence basis, with 30% exact and 70% non-collinear Slater exchange, whose spin part is scaled where a transition metal's spin would otherwise change. In tests that scaling itself lowered a state by up to 0.14 eV (2% of an ionisation energy), and which states had it isn't recorded. The shift can also miss much of a degenerate level's lowering, which matters most in small radicals of heavy metals. Adiabatic values and thresholds are for 0 K, with the same unscaled zero-point energies. Vertical ones have none. An affinity is positive where the anion lies below the neutral.", "neutrals_whose_search_was_refined_in_PBE0-D3(BJ)_in_dft": ["PtI3", "PtI2"]}, "checks_against_measurements": ["On 24 measured vertical ionisation energies of transition metals' compounds (d⁰ and d¹⁰ halides and oxides, metallocenes and two carbonyls), ωB97M-V is off by a mean of 0.22 eV (2.3%), which passes the limit of 5% that was set beforehand, as do its trends. It had no case like this one, so this counts as unchecked.", "On 23 measured adiabatic ionisation energies of transition metals' compounds (small oxides, carbonyls, Cp compounds and three monofluorides), ωB97M-V is off by a mean of 0.22 eV (2.9%), which passes the limit of 5% that was set beforehand, as do its trends. It had no case like this one, so this counts as unchecked.", "On 36 measured adiabatic electron affinities of transition metals' compounds (mostly oxides and carbonyls, with only two halides), ωB97M-V is off by a mean of 0.20 eV (9.8%), which passes the limit of 12% that was set beforehand, as do its trends. It had no case like this one, so this counts as unchecked.", "On 14 measured vertical detachment energies (two thirds of them of metal halides' closed-shell anions), ωB97M-V is off by a mean of 0.13 eV (2.7%), but that is too few to judge. It gave no value for 1 more. Its mean signed error is -2.0%, and its largest is 0.22 eV. Its differences between related molecules are 17% off, and 5 of the 5 that are clearly not zero have the right sign. The other methods' mean errors are PBE0-D3(BJ) 11.1% on 14, r²SCAN-D4 15.0% on 14, B2GP-PLYP-D3(BJ) 5.4% on 14, CCSD(T) 1.2% on 14.", "On 16 measured thresholds of dissociative ionisation (of halomethanes, three hydrides and three carbonyls), ωB97M-V is off by a mean of 0.25 eV (2.1%), which passes the limit of 3% that was set beforehand, as do its trends. It had no case like this one, so this counts as unchecked.", "Vertical affinities and the other thresholds have no check of their own."], "check_of_the_search": "120 of these molecules, of up to 25 atoms, were drawn at random and calculated again from other starts, with twice the search. Of 63 main-group ones, 59 kept their ionisation energies and adiabatic affinity within 0.05 eV (about 0.5% of an ionisation energy), and in 1 a value changed by over 0.2 eV or only one search found the ion. Of 57 with a transition metal, 54 kept their ionisation energies and adiabatic affinity within 0.05 eV (about 0.5% of an ionisation energy), and in none a value changed by over 0.2 eV or only one search found the ion.", "check_in_a_second_code": "Psi4 1.11 repeated ωB97M-V's single points for 56 small molecules drawn at random, from its own first guess and with no search for the electronic state. Of 99 adiabatic ionisation energies and affinities, 88 agree within 0.02 eV (about 0.2% of an ionisation energy, or 1% of an affinity), and 9 differ by over 0.1 eV. In 8 of those Psi4's total energies are the higher, as they would be if it stopped in a higher state. The median difference is 0.3 meV. ", "doubts": ["ωB97X-D3(BJ)'s bonds from iodine to heavy atoms are often 1 to 2% shorter than PBE0-D3(BJ)'s, and probably too short and stiff. We estimate that this lowers every method's vertical affinity and detachment energy by about 0.05 eV for each iodine, and by up to 0.3 eV (10 to 17%) in SnI4.", "Some of these results are doubtful; see the notes after them."], "ionisation": {"vertical_ionisation_energy": {"eV": {"ωB97M-V": 8.77, "PBE0-D3(BJ)": 8.44, "r²SCAN-D4": 8.23, "B2GP-PLYP-D3(BJ)": 8.52, "CCSD(T)": 8.51}, "agreement": "They agree on its sign, and span 0.54 eV (6% of ωB97M-V's).", "of_which_eV": {"spin–orbit": -0.26}}, "adiabatic_ionisation_energy": {"the_ion_is": "rearranged", "eV": {"ωB97M-V": 8.67, "PBE0-D3(BJ)": 8.68, "r²SCAN-D4": 8.73, "B2GP-PLYP-D3(BJ)": 8.81, "CCSD(T)": 8.74}, "agreement": "They agree on its sign, and span 0.14 eV (2% of ωB97M-V's).", "of_which_eV": {"zero-point": 0.0, "spin–orbit": -0.08}}, "the_ion's_relaxation_from_the_neutral's_structure_in_ωB97M-V_eV": -0.28, "the_orbital_that_is_emptied_in_ωB97M-V": {"percent_on": {"I 5p": 76, "Pt 5d": 24}, "rms_radius_Å": 2.1, "without_that_electron_it_is_a": "triplet"}, "notes": ["PtI3⁺ has 1 new I–I contact at a bonding distance (2.88 Å).", "A spectrum is unlikely to show the adiabatic value, since that form is so unlike the neutral, and a barrier may lie between them.", "In the search's def2-SVP, the lowest form with the neutral's bonds is a singlet 0.2 eV higher, which may not be a minimum."]}, "attachment": {"vertical_electron_affinity": {"eV": {"ωB97M-V": 3.81, "PBE0-D3(BJ)": 3.5, "r²SCAN-D4": 3.32, "B2GP-PLYP-D3(BJ)": 3.47, "CCSD(T)": 3.66}, "agreement": "They agree on its sign, and span 0.49 eV (13% of ωB97M-V's).", "of_which_eV": {"spin–orbit": -0.21}}, "adiabatic_electron_affinity": {"eV": {"ωB97M-V": 4.12, "PBE0-D3(BJ)": 3.76, "r²SCAN-D4": 3.55, "B2GP-PLYP-D3(BJ)": 3.76, "CCSD(T)": 3.93}, "agreement": "They agree on its sign, and span 0.57 eV (14% of ωB97M-V's).", "of_which_eV": {"zero-point": 0.0, "spin–orbit": -0.23}}, "anion's_vertical_detachment_energy": {"eV": {"ωB97M-V": 4.04, "PBE0-D3(BJ)": 3.72, "r²SCAN-D4": 3.51, "B2GP-PLYP-D3(BJ)": 3.76, "CCSD(T)": 3.88}, "agreement": "They agree on its sign, and span 0.53 eV (13% of ωB97M-V's).", "of_which_eV": {"spin–orbit": -0.31}}, "the_ion's_relaxation_from_the_neutral's_structure_in_ωB97M-V_eV": -0.33, "the_extra_electron's_orbital_in_the_relaxed_anion_in_ωB97M-V": {"percent_on": {"I 5p": 53, "Pt 5d": 47}, "rms_radius_Å": 2.3, "without_that_electron_it_is_a": "doublet"}}, "breaking": {"a_threshold_is": "The least energy that an electron has to bring, for two parts at rest in their lowest forms. An ion can appear later than that, since no barrier or rate of breaking is calculated, and attachment happens only at the molecule's resonances, which aren't calculated either. A negative threshold means that the step gives out energy. To break a bond into neutrals or an ion pair, an electron usually has to excite the molecule first, which can take several eV more than the energy given. Only the breaks that are listed were calculated, and another, such as one within a ligand or the loss of H2 or HX, may need less.", "breaks": [{"parts": [{"species": "PtI2", "name": "platinum diiodide", "spins": {"PtI2": "triplet", "PtI2⁺": "doublet", "PtI2⁻": "doublet"}, "in_ωB97M-V_eV": {"adiabatic ionisation energy": 9.27, "adiabatic electron affinity": 3.77}}, {"species": "I", "name": "iodine atom", "spins": {"I": "doublet", "I⁺": "triplet", "I⁻": "singlet"}, "in_ωB97M-V_eV": {"adiabatic ionisation energy": 10.32, "adiabatic electron affinity": 2.92}}], "thresholds": [{"bond dissociation energy at 0 K": "PtI3 → PtI2 + I", "eV": {"ωB97M-V": 1.17, "PBE0-D3(BJ)": 1.42, "r²SCAN-D4": 1.43, "B2GP-PLYP-D3(BJ)": 1.65, "CCSD(T)": 1.29}, "agreement": "They agree on its sign, and span 0.48 eV (41% of ωB97M-V's).", "of_which_eV": {"zero-point": -0.01, "spin–orbit": -0.39}}, {"dissociative ionisation": "e⁻ + PtI3 → PtI2⁺ + I + 2 e⁻", "eV": {"ωB97M-V": 10.44, "PBE0-D3(BJ)": 10.67, "r²SCAN-D4": 10.74, "B2GP-PLYP-D3(BJ)": 10.69, "CCSD(T)": 10.49}, "of_which_eV": {"zero-point": -0.01, "spin–orbit": -0.3}}, {"dissociative ionisation": "e⁻ + PtI3 → PtI2 + I⁺ + 2 e⁻", "eV": {"ωB97M-V": 11.49, "PBE0-D3(BJ)": 11.78, "r²SCAN-D4": 11.81, "B2GP-PLYP-D3(BJ)": 11.92, "CCSD(T)": 11.55}, "agreement": "They agree on its sign, and span 0.43 eV (4% of ωB97M-V's).", "of_which_eV": {"zero-point": -0.01, "spin–orbit": -0.6}, "dissociation_energy_of_PtI3⁺_into_these_in_ωB97M-V_eV": 2.82}, {"dissociative attachment": "e⁻ + PtI3 → PtI2⁻ + I", "eV": {"ωB97M-V": -2.6, "PBE0-D3(BJ)": -2.02, "r²SCAN-D4": -1.82, "B2GP-PLYP-D3(BJ)": -1.86, "CCSD(T)": -2.3}, "agreement": "They agree on its sign, and span 0.78 eV (30% of ωB97M-V's).", "of_which_eV": {"zero-point": -0.02, "spin–orbit": -0.4}, "dissociation_energy_of_PtI3⁻_into_these_in_ωB97M-V_eV": 1.53}, {"dissociative attachment": "e⁻ + PtI3 → PtI2 + I⁻", "eV": {"ωB97M-V": -1.75, "PBE0-D3(BJ)": -1.55, "r²SCAN-D4": -1.58, "B2GP-PLYP-D3(BJ)": -1.26, "CCSD(T)": -1.65}, "agreement": "They agree on its sign, and span 0.49 eV (28% of ωB97M-V's).", "of_which_eV": {"zero-point": -0.01, "spin–orbit": -0.08}, "dissociation_energy_of_PtI3⁻_into_these_in_ωB97M-V_eV": 2.37}, {"ion pair": "e⁻ + PtI3 → PtI2⁺ + I⁻ + e⁻", "eV": {"ωB97M-V": 7.52, "PBE0-D3(BJ)": 7.7, "r²SCAN-D4": 7.74, "B2GP-PLYP-D3(BJ)": 7.77, "CCSD(T)": 7.55}, "agreement": "They agree on its sign, and span 0.25 eV (3% of ωB97M-V's).", "of_which_eV": {"zero-point": -0.01, "spin–orbit": 0.01}}]}], "notes": ["In ωB97M-V the lowest dissociative ionisation here is e⁻ + PtI3 → PtI2⁺ + I + 2 e⁻, at 10.44 eV. It's the lowest in the other methods too.", "In ωB97M-V the lowest dissociative attachment here is e⁻ + PtI3 → PtI2⁻ + I, at -2.60 eV. It's the lowest in the other methods too."]}, "structures": [{"species": "PtI3", "spin": "doublet", "⟨S²⟩_in_ωB97M-V": 0.76, "in_ωB97X-D3(BJ)": {"parts": [{"part": "Pt", "count": 1, "Hirshfeld_charge_e": 0.18, "Hirshfeld_spin": 0.4}, {"part": "I", "count": 1, "distances_Å": {"Pt–I": 2.445}, "Hirshfeld_charge_e": 0.0, "Hirshfeld_spin": 0.19}, {"part": "I", "count": 2, "distances_Å": {"Pt–I": 2.48}, "Hirshfeld_charge_e": -0.09, "Hirshfeld_spin": 0.2}], "angles_degrees": {"I–Pt–I": [107, 146]}, "zero_point_energy_eV": 0.047, "harmonic_wavenumbers_cm⁻¹": "48i 32 54 190 227 251", "atoms_Å": "Pt 0.000 0.000 0.000; I -0.588 1.183 -2.057; I -1.988 0.094 1.479; I 2.336 -0.788 -0.262"}}, {"species": "PtI3⁺", "spin": "triplet", "⟨S²⟩_in_ωB97M-V": 2.02, "spins_relaxed": ["singlet", "triplet", "quintet"], "electronic_energies_of_other_low_spins_over_this_one_eV": {"singlet": {"ωB97M-V": 0.03, "PBE0-D3(BJ)": 0.04, "r²SCAN-D4": 0.04, "B2GP-PLYP-D3(BJ)": 0.03, "note": "This is a mixture of spins (⟨S²⟩ is 1.02 in ωB97M-V), so the pure singlet's gap may differ much. It's probably about twice as large."}}, "starts_relaxed": {"by the learned potential": 54, "by DFT": 17}, "in_ωB97X-D3(BJ)": {"parts": [{"part": "Pt", "count": 1, "Hirshfeld_charge_e": 0.22, "Hirshfeld_spin": 0.45}, {"part": "I", "count": 1, "distances_Å": {"Pt–I": 2.502}, "Hirshfeld_charge_e": 0.29, "Hirshfeld_spin": 0.4}, {"part": "I", "count": 1, "distances_Å": {"Pt–I": 2.465}, "Hirshfeld_charge_e": 0.26, "Hirshfeld_spin": 0.74}, {"part": "I", "count": 1, "distances_Å": {"Pt–I": 2.543}, "Hirshfeld_charge_e": 0.23, "Hirshfeld_spin": 0.41}], "angles_degrees": {"I–Pt–I": [70, 109, 178]}, "zero_point_energy_eV": 0.051, "harmonic_wavenumbers_cm⁻¹": "32 40 107 171 216 253", "atoms_Å": "Pt 0.000 0.000 0.000; I -0.081 0.897 -2.334; I -2.202 0.341 1.052; I 2.244 -0.317 -1.153"}}, {"species": "PtI3⁻", "spin": "singlet", "spins_relaxed": ["singlet", "triplet"], "starts_relaxed": {"by the learned potential": 36, "by DFT": 14}, "in_ωB97X-D3(BJ)": {"parts": [{"part": "Pt", "count": 1, "Hirshfeld_charge_e": 0.04}, {"part": "I", "count": 1, "distances_Å": {"Pt–I": 2.491}, "Hirshfeld_charge_e": -0.25}, {"part": "I", "count": 2, "distances_Å": {"Pt–I": 2.549}, "Hirshfeld_charge_e": -0.39}], "angles_degrees": {"I–Pt–I": [96, 168]}, "zero_point_energy_eV": 0.049, "harmonic_wavenumbers_cm⁻¹": "46 64 65 169 220 234", "atoms_Å": "Pt 0.000 0.000 0.000; I -0.358 1.731 -1.756; I -2.261 0.295 1.140; I 2.335 -0.672 -0.769"}}], "notes_on_the_results": {"doubts": ["The spin–orbit shift, which is only rough for a transition metal's ions, is 0.60 eV for e⁻ + PtI3 → PtI2 + I⁺ + 2 e⁻ (and over 0.3 eV for the anion's vertical detachment energy and 3 more thresholds).", "The singlet of PtI3⁺ lies too close to its triplet to be sure of its spin.", "In r²SCAN-D4 and B2GP-PLYP-D3(BJ) the adiabatic ionisation energy is above the vertical one, by up to 0.32 eV in electronic energy, which a method's own lowest structures and states couldn't give. These are single points on ωB97X-D3(BJ)'s, so at least one of the two values is poor there."]}, "run_times": ["ωB97X-D3(BJ) relaxations of a neutral species, with its vibrations, and its single points in four functionals and with spin–orbit coupling, and its ions at that structure, its Hartree–Fock orbitals and its dipole in small fields, in PySCF, 2 runs (3 to 4 atoms): 869 to 2,426 s each on 8 vCPUs (AMD EPYC).", "CCSD(T) in a quadruple-zeta basis, in PySCF, 6 runs (4 atoms): 211 to 1,085 s each on 16 vCPUs (AMD EPYC, Intel Xeon).", "search over the ions' shapes, conformers and spins, with the learned potential OrbMol-v2, 2 runs (3 to 4 atoms): 23 to 29 s each on 4 vCPUs (AMD EPYC).", "ωB97X-D3(BJ) relaxations of a cation, with its vibrations, and its single points in four functionals and with spin–orbit coupling, in PySCF, 2 runs (3 to 4 atoms): 593 to 1,481 s each on 8 vCPUs (AMD EPYC).", "ωB97X-D3(BJ) relaxations of an anion, with its vibrations, and its single points in four functionals and with spin–orbit coupling, in PySCF, 2 runs (3 to 4 atoms): 833 to 2,050 s each on 8 vCPUs (AMD EPYC).", "CCSD(T) in a quadruple-zeta basis, in PySCF, 6 runs (3 atoms): 325 to 648 s each on 8 vCPUs (AMD EPYC).", "ωB97X-D3(BJ) relaxations of a neutral species, with its vibrations, and its single points in four functionals and with spin–orbit coupling, and its ions at that structure, its Hartree–Fock orbitals and its dipole in small fields, in PySCF (1 atoms): 43 s on 4 vCPUs (AMD EPYC).", "CCSD(T) in a quadruple-zeta basis, in PySCF, 3 runs (1 atoms): 11 to 45 s each on 4 vCPUs (AMD EPYC).", "ωB97X-D3(BJ) relaxations of a cation, with its vibrations, and its single points in four functionals and with spin–orbit coupling, in PySCF (1 atoms): 61 s on 4 vCPUs (AMD EPYC).", "ωB97X-D3(BJ) relaxations of an anion, with its vibrations, and its single points in four functionals and with spin–orbit coupling, in PySCF (1 atoms): 39 s on 4 vCPUs (AMD EPYC)."]}